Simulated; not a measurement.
{"material": "amorphous SiZrO₄ on InGaSb₂", "family": "amorphous insulators on silicon, germanium and other cubic channels", "design": {"channel": "InGaSb2", "host": "Si", "guest": "Zr", "share": 0.5, "nitrogen": 0}, "what": "one periodic stack of amorphous SiZrO₄ and InGaSb₂(001), with two interfaces", "formula": "Ga24In24Zr29O128Sb40Si29", "method": "A stack is periodic, with two abrupt interfaces on InGaSb₂(001), and has no native oxide, interlayer, hydrogen or fixed charge. Both of the channel's faces end in Ga and In. The insulator has just enough extra anions to take the electrons of the faces' cut bonds. The channel is an unstrained, ordered cell of eight atoms, and not a random alloy. The insulator was melted and quenched between the faces by the learned potential PET-MAD, with every mass set to 25 u, under restraints that keep the channel whole, its back bonds free of anions, the anions apart and the film unpolarised. Then r²SCAN relaxed it for up to about eight steps at one k-point, with the channel's inner planes held, and lined up the two sides by the potentials at their atoms. The insulator's edges are medians over 6 cells of the glass alone, which PET-MAD quenched and r²SCAN relaxed. They are from PBE0 with 1/ε∞ of exact exchange, in one snapshot of PET-MAD's zero-point and 300 K vibrations. The channel's edges are HSE06's at r²SCAN's lattice, with the valence edge raised as spin–orbit coupling raises r²SCAN's. The code is our DFT code, but for the channel's lattice and spin–orbit shift and the glass's ε∞, which are VASP's.", "check_against_measurements": {"summary": "This method failed its check, against internal photoemission from one group on 12 channels and photoemission from seven groups on silicon. Between channels, a change in the insulator's conduction edge over the channel's valence edge was 0.68 eV off (root mean square), where 0.5 was allowed and predicting no change gives 0.70. A change of insulator was 0.69 eV off for electrons, against 0.64, and 0.87 for holes, against 0.92. Without silica, both were about twice as far off as predicting no change. Against internal photoemission, the conduction edges of insulators other than silica lay 0.5 eV too low on silicon, on average, and 0.5 eV too high on germanium. Barriers for holes were 0.7 eV too high on average, and Al₂O₃'s and HfO₂'s on silicon 0.9 to 2.3 eV too high. Nine of the alloy channels weren't compared, SiGe among them. The channel's gap, which the barrier for electrons subtracts, is unchecked, as are the density, the permittivity and the bonds.", "properties": {}}, "caveats": ["The potential feels no long-range field, and it sets where the ions near the interface end up, and so the interface's dipole. Melting eight pairs again in r²SCAN moved their mean barriers by up to 0.7 eV, and the standard errors leave that out.", "A stack has a gap if r²SCAN gives it over 0.3 eV at its one k-point. The others are averaged in, and the mean is unsound if they are the majority.", "By our own rule, a cell is partly crystallised if its cations' strongest Bragg peak is over half a perfect crystal's. Glassy ones have 0.15 to 0.4 of it, and some lie between.", "The hybrid's gaps of these glasses can miss those of real films by about 2 eV either way. Silica's is 9.9 eV against a measured 8.9 (Afanas'ev and Stesmans, 2000)."], "caution": "Some of these results are doubtful; see the notes after them.", "this_stack": {"electron_barrier_ev": 3.305, "hole_barrier_ev": 3.884, "r2scan_gap_at_one_k_point_ev": 0.881}, "mean_of_all_stacks": {"electron_barrier_ev": 3.239, "hole_barrier_ev": 3.949, "percent_with_a_gap": 100.0}, "partly_crystallised": false, "strongest_bragg_peak_of_the_cations": 0.186, "mean_atom_of_the_channel_faces": {"bonds_to_insulator_anions": 2.188, "bonds_to_insulator_cations": 0.125, "bonds_along_the_face": 0.0, "share_with_under_four_bonds": 0.062}, "largest_force_left_ev_angstrom": 0.198, "quench_ps": 13.8, "structure_from_learned_potential": {"lattice_angstrom": [[12.697, 0.0, 0.0], [0.0, 12.697, 0.0], [0.0, 0.0, 35.138]], "sites_fractional": [["Ga", 0.9848, 0.9951, 0.4505], ["In", 0.3005, 0.2284, 0.4612], ["Ga", 0.9839, 0.4383, 0.4574], ["In", 0.2736, 0.758, 0.4418], ["Ga", 0.4731, 0.9746, 0.4448], ["In", 0.7552, 0.2846, 0.4535], ["Ga", 0.4961, 0.4592, 0.447], ["In", 0.7793, 0.787, 0.4612], ["Sb", 0.1297, 0.3488, 0.4129], ["Sb", 0.3851, 0.1166, 0.4011], ["Sb", 0.1153, 0.8787, 0.4068], ["Sb", 0.3969, 0.6109, 0.4054], ["Sb", 0.6261, 0.3728, 0.3976], ["Sb", 0.8767, 0.1335, 0.4096], ["Sb", 0.6278, 0.8735, 0.4077], ["Sb", 0.8922, 0.6226, 0.4162], ["Ga", 0.0036, 0.2464, 0.3636], ["In", 0.2434, 0.9963, 0.3593], ["Ga", 0.9962, 0.7452, 0.3646], ["In", 0.245, 0.4927, 0.3645], ["Ga", 0.5028, 0.2497, 0.3588], ["In", 0.7532, 0.0041, 0.362], ["Ga", 0.5085, 0.7483, 0.3627], ["In", 0.7616, 0.5164, 0.3626], ["Sb", 0.1164, 0.125, 0.3162], ["Sb", 0.3836, 0.375, 0.3162], ["Sb", 0.1164, 0.625, 0.3162], ["Sb", 0.3836, 0.875, 0.3162], ["Sb", 0.6164, 0.125, 0.3162], ["Sb", 0.8836, 0.375, 0.3162], ["Sb", 0.6164, 0.625, 0.3162], ["Sb", 0.8836, 0.875, 0.3162], ["Ga", 0.0, 0.0, 0.271], ["In", 0.25, 0.25, 0.271], ["Ga", 0.0, 0.5, 0.271], ["In", 0.25, 0.75, 0.271], ["Ga", 0.5, 0.0, 0.271], ["In", 0.75, 0.25, 0.271], ["Ga", 0.5, 0.5, 0.271], ["In", 0.75, 0.75, 0.271], ["Sb", 0.1164, 0.375, 0.2259], ["Sb", 0.3836, 0.125, 0.2259], ["Sb", 0.1164, 0.875, 0.2259], ["Sb", 0.3836, 0.625, 0.2259], ["Sb", 0.6164, 0.375, 0.2259], ["Sb", 0.8836, 0.125, 0.2259], ["Sb", 0.6164, 0.875, 0.2259], ["Sb", 0.8836, 0.625, 0.2259], ["Ga", 0.0, 0.25, 0.1807], ["In", 0.25, 0.0, 0.1807], ["Ga", 0.0, 0.75, 0.1807], ["In", 0.25, 0.5, 0.1807], ["Ga", 0.5, 0.25, 0.1807], ["In", 0.75, 0.0, 0.1807], ["Ga", 0.5, 0.75, 0.1807], ["In", 0.75, 0.5, 0.1807], ["Sb", 0.1164, 0.125, 0.1355], ["Sb", 0.3836, 0.375, 0.1355], ["Sb", 0.1164, 0.625, 0.1355], ["Sb", 0.3836, 0.875, 0.1355], ["Sb", 0.6164, 0.125, 0.1355], ["Sb", 0.8836, 0.375, 0.1355], ["Sb", 0.6164, 0.625, 0.1355], ["Sb", 0.8836, 0.875, 0.1355], ["Ga", 0.0012, 0.0002, 0.0894], ["In", 0.2509, 0.249, 0.0887], ["Ga", 0.9998, 0.5036, 0.0901], ["In", 0.2481, 0.75, 0.0879], ["Ga", 0.4941, 0.0032, 0.0924], ["In", 0.7572, 0.2426, 0.093], ["Ga", 0.4851, 0.5082, 0.0907], ["In", 0.7518, 0.7514, 0.0898], ["Sb", 0.1268, 0.3959, 0.0421], ["Sb", 0.4081, 0.1431, 0.0478], ["Sb", 0.1072, 0.8724, 0.0423], ["Sb", 0.3762, 0.624, 0.0393], ["Sb", 0.6153, 0.3732, 0.0564], ["Sb", 0.8839, 0.1311, 0.0424], ["Sb", 0.6131, 0.879, 0.0484], ["Sb", 0.8775, 0.6201, 0.0451], ["Ga", 0.9594, 0.3091, 0.0123], ["In", 0.2825, 0.9908, 0.0188], ["Ga", 0.0011, 0.7269, 0.9977], ["In", 0.2168, 0.5477, 0.9862], ["Ga", 0.5716, 0.279, 0.9933], ["In", 0.7277, 0.0154, 0.0018], ["Ga", 0.5147, 0.7454, 0.0011], ["In", 0.7168, 0.4996, 0.0049], ["Zr", 0.0637, 0.356, 0.799], ["O", 0.2731, 0.3847, 0.6466], ["O", 0.0014, 0.6303, 0.5759], ["O", 0.435, 0.0831, 0.5687], ["O", 0.7278, 0.256, 0.7863], ["O", 0.5702, 0.6045, 0.6997], ["O", 0.9299, 0.7562, 0.9494], ["O", 0.0064, 0.6657, 0.5035], ["Zr", 0.714, 0.1988, 0.8371], ["Si", 0.3472, 0.877, 0.9546], ["Zr", 0.4938, 0.8199, 0.5128], ["O", 0.5227, 0.4173, 0.7159], ["O", 0.6372, 0.4211, 0.6597], ["O", 0.7664, 0.3648, 0.7263], ["O", 0.5469, 0.9723, 0.6312], ["O", 0.1498, 0.6349, 0.8876], ["O", 0.9321, 0.8524, 0.8309], ["O", 0.4071, 0.459, 0.859], ["O", 0.6331, 0.2531, 0.4892], ["O", 0.45, 0.3255, 0.6179], ["O", 0.6428, 0.1502, 0.9746], ["O", 0.5883, 0.718, 0.8797], ["Si", 0.8884, 0.3232, 0.7206], ["Si", 0.4877, 0.0347, 0.8264], ["O", 0.1971, 0.6407, 0.6068], ["O", 0.5117, 0.7656, 0.7522], ["O", 0.3147, 0.2057, 0.911], ["O", 0.2027, 0.6169, 0.5289], ["O", 0.7372, 0.79, 0.9245], ["O", 0.4304, 0.3266, 0.4722], ["O", 0.8078, 0.3797, 0.909], ["Si", 0.4263, 0.2362, 0.9312], ["O", 0.3701, 0.9185, 0.5404], ["O", 0.2076, 0.6202, 0.6832], ["O", 0.502, 0.2964, 0.5442], ["Si", 0.3187, 0.6958, 0.8082], ["O", 0.2254, 0.367, 0.8594], ["O", 0.5935, 0.1946, 0.6482], ["O", 0.5846, 0.1184, 0.8191], ["Si", 0.2435, 0.5165, 0.7732], ["Zr", 0.319, 0.6337, 0.5647], ["O", 0.1216, 0.7747, 0.7196], ["Zr", 0.2907, 0.7294, 0.6523], ["O", 0.9137, 0.8568, 0.7564], ["O", 0.4281, 0.6918, 0.527], ["Si", 0.6175, 0.1137, 0.9301], ["O", 0.5428, 0.9906, 0.7129], ["Si", 0.3908, 0.0427, 0.527], ["O", 0.875, 0.3868, 0.9814], ["Zr", 0.4348, 0.9162, 0.5992], ["Zr", 0.65, 0.3717, 0.9045], ["Zr", 0.5756, 0.8652, 0.902], ["Zr", 0.8697, 0.0046, 0.744], ["O", 0.7461, 0.8271, 0.6176], ["O", 0.6625, 0.7991, 0.5065], ["O", 0.3636, 0.5127, 0.7551], ["O", 0.8618, 0.7746, 0.5445], ["Si", 0.9786, 0.9061, 0.8689], ["Si", 0.7671, 0.1007, 0.581], ["O", 0.3758, 0.7555, 0.6026], ["O", 0.2663, 0.9212, 0.7427], ["O", 0.8874, 0.9158, 0.9013], ["O", 0.4684, 0.9973, 0.7828], ["O", 0.0553, 0.4925, 0.6298], ["O", 0.2859, 0.7354, 0.7657], ["O", 0.6652, 0.1962, 0.8993], ["Zr", 0.1213, 0.1253, 0.5433], ["O", 0.2533, 0.5829, 0.8142], ["Si", 0.866, 0.4509, 0.9401], ["O", 0.487, 0.1191, 0.9276], ["O", 0.1042, 0.8316, 0.7886], ["O", 0.5319, 0.233, 0.7386], ["O", 0.8497, 0.1905, 0.5677], ["O", 0.828, 0.5144, 0.8071], ["Zr", 0.9536, 0.9411, 0.534], ["O", 0.3949, 0.8584, 0.9966], ["O", 0.8388, 0.7366, 0.6778], ["O", 0.9615, 0.6756, 0.7945], ["O", 0.3628, 0.6461, 0.8853], ["O", 0.5981, 0.5249, 0.9006], ["O", 0.8694, 0.5411, 0.6517], ["O", 0.5629, 0.8609, 0.5647], ["O", 0.3886, 0.8032, 0.6869], ["Si", 0.9227, 0.6446, 0.6707], ["O", 0.4239, 0.9086, 0.9182], ["O", 0.8349, 0.9221, 0.975], ["O", 0.9344, 0.8885, 0.6412], ["O", 0.0601, 0.8182, 0.8874], ["O", 0.2163, 0.1111, 0.5865], ["Si", 0.2414, 0.0753, 0.6294], ["O", 0.1326, 0.0427, 0.6527], ["Si", 0.9419, 0.438, 0.641], ["Si", 0.9459, 0.2529, 0.588], ["O", 0.6942, 0.1411, 0.7086], ["Zr", 0.3337, 0.0424, 0.8993], ["Zr", 0.5216, 0.208, 0.5902], ["O", 0.652, 0.1409, 0.5708], ["O", 0.3169, 0.2894, 0.712], ["O", 0.6776, 0.3584, 0.8449], ["Si", 0.3791, 0.4269, 0.6243], ["Zr", 0.0079, 0.6473, 0.9111], ["Zr", 0.6015, 0.0875, 0.7548], ["O", 0.9774, 0.4999, 0.9284], ["Zr", 0.6548, 0.6506, 0.933], ["O", 0.9764, 0.1889, 0.6262], ["O", 0.081, 0.478, 0.4926], ["O", 0.9179, 0.6263, 0.8656], ["O", 0.4837, 0.3107, 0.8999], ["Si", 0.976, 0.8033, 0.7913], ["O", 0.2086, 0.3954, 0.7788], ["O", 0.0415, 0.2183, 0.8244], ["Zr", 0.2588, 0.5126, 0.8825], ["O", 0.9525, 0.0629, 0.7864], ["Zr", 0.4312, 0.8858, 0.7319], ["O", 0.8553, 0.1447, 0.8463], ["O", 0.998, 0.0118, 0.7045], ["O", 0.4838, 0.0256, 0.495], ["Zr", 0.0196, 0.1579, 0.6771], ["O", 0.4072, 0.849, 0.463], ["Si", 0.9807, 0.7191, 0.544], ["O", 0.0938, 0.6477, 0.9697], ["Si", 0.9691, 0.112, 0.8283], ["Si", 0.8181, 0.8491, 0.6553], ["Si", 0.2541, 0.2798, 0.6721], ["O", 0.9038, 0.1956, 0.7162], ["O", 0.9601, 0.3589, 0.7571], ["O", 0.3231, 0.9802, 0.6299], ["O", 0.1491, 0.5757, 0.7514], ["O", 0.2902, 0.1152, 0.5111], ["O", 0.8701, 0.3756, 0.4752], ["O", 0.3559, 0.4967, 0.5866], ["O", 0.0188, 0.6917, 0.6442], ["O", 0.6173, 0.6266, 0.9888], ["O", 0.289, 0.9939, 0.9577], ["O", 0.2958, 0.1747, 0.6507], ["O", 0.2281, 0.9497, 0.8828], ["O", 0.0197, 0.0233, 0.8575], ["O", 0.9389, 0.3651, 0.6796], ["O", 0.0507, 0.8254, 0.5481], ["O", 0.1668, 0.6439, 0.4564], ["O", 0.0438, 0.2545, 0.5579], ["Zr", 0.7202, 0.4163, 0.7894], ["Si", 0.9313, 0.5779, 0.8227], ["Si", 0.5479, 0.4944, 0.678], ["O", 0.5408, 0.7661, 0.949], ["Si", 0.0751, 0.6114, 0.6131], ["O", 0.046, 0.0387, 0.4972], ["O", 0.7697, 0.9324, 0.6862], ["Si", 0.8447, 0.8515, 0.9379], ["O", 0.6517, 0.9929, 0.9264], ["O", 0.2912, 0.7893, 0.836], ["Zr", 0.5082, 0.6112, 0.7519], ["O", 0.4412, 0.6578, 0.8095], ["O", 0.5284, 0.944, 0.8554], ["O", 0.7718, 0.0673, 0.6251], ["O", 0.27, 0.7854, 0.9408], ["O", 0.7327, 0.0196, 0.7706], ["O", 0.9082, 0.3684, 0.6043], ["O", 0.1339, 0.2588, 0.6849], ["Zr", 0.2204, 0.7895, 0.8863], ["Zr", 0.4898, 0.5972, 0.8613], ["O", 0.9927, 0.6121, 0.7081], ["O", 0.7839, 0.5505, 0.95], ["O", 0.4358, 0.275, 0.9739], ["O", 0.8907, 0.9071, 0.4781], ["O", 0.4061, 0.2909, 0.8022], ["O", 0.0224, 0.0361, 0.5696], ["O", 0.3944, 0.1019, 0.8487], ["Si", 0.194, 0.8254, 0.7555], ["Si", 0.5382, 0.329, 0.5021], ["Zr", 0.4125, 0.3408, 0.7491], ["Zr", 0.7203, 0.8455, 0.5621], ["Zr", 0.3643, 0.3016, 0.8547], ["Si", 0.1174, 0.5993, 0.495], ["O", 0.185, 0.8337, 0.6457], ["O", 0.0232, 0.4867, 0.8246], ["O", 0.4408, 0.5106, 0.6531], ["O", 0.7957, 0.9874, 0.5561], ["O", 0.6392, 0.3758, 0.9621], ["Si", 0.1171, 0.6405, 0.7135], ["O", 0.2613, 0.4832, 0.9359], ["Zr", 0.0648, 0.8988, 0.6698], ["O", 0.562, 0.4546, 0.4935], ["Zr", 0.6546, 0.0413, 0.6632], ["Zr", 0.63, 0.2871, 0.694], ["O", 0.5994, 0.5176, 0.7848]]}, "structure_after_r2scan": {"lattice_angstrom": [[12.697, 0.0, 0.0], [0.0, 12.697, 0.0], [0.0, 0.0, 35.138]], "sites_fractional": [["Ga", 0.9834, 0.9985, 0.4491], ["In", 0.2944, 0.2299, 0.4584], ["Ga", 0.9796, 0.443, 0.4564], ["In", 0.2694, 0.7578, 0.4417], ["Ga", 0.4736, 0.9742, 0.4422], ["In", 0.7491, 0.2877, 0.4532], ["Ga", 0.4912, 0.4656, 0.444], ["In", 0.7786, 0.7888, 0.4601], ["Sb", 0.1259, 0.3492, 0.4127], ["Sb", 0.3861, 0.1178, 0.4], ["Sb", 0.1135, 0.8793, 0.4071], ["Sb", 0.3941, 0.6153, 0.4041], ["Sb", 0.6239, 0.3758, 0.3966], ["Sb", 0.8743, 0.1374, 0.4098], ["Sb", 0.6289, 0.8726, 0.4066], ["Sb", 0.8922, 0.6248, 0.4166], ["Ga", 0.0024, 0.2457, 0.3629], ["In", 0.2427, 0.996, 0.3594], ["Ga", 0.9962, 0.7455, 0.3642], ["In", 0.2437, 0.4919, 0.3645], ["Ga", 0.5029, 0.2503, 0.358], ["In", 0.7542, 0.0056, 0.3619], ["Ga", 0.5082, 0.7496, 0.3614], ["In", 0.7629, 0.5183, 0.3623], ["Sb", 0.1164, 0.125, 0.3162], ["Sb", 0.3836, 0.375, 0.3162], ["Sb", 0.1164, 0.625, 0.3162], ["Sb", 0.3836, 0.875, 0.3162], ["Sb", 0.6164, 0.125, 0.3162], ["Sb", 0.8836, 0.375, 0.3162], ["Sb", 0.6164, 0.625, 0.3162], ["Sb", 0.8836, 0.875, 0.3162], ["Ga", 0.0, 0.0, 0.271], ["In", 0.25, 0.25, 0.271], ["Ga", 0.0, 0.5, 0.271], ["In", 0.25, 0.75, 0.271], ["Ga", 0.5, 0.0, 0.271], ["In", 0.75, 0.25, 0.271], ["Ga", 0.5, 0.5, 0.271], ["In", 0.75, 0.75, 0.271], ["Sb", 0.1164, 0.375, 0.2259], ["Sb", 0.3836, 0.125, 0.2259], ["Sb", 0.1164, 0.875, 0.2259], ["Sb", 0.3836, 0.625, 0.2259], ["Sb", 0.6164, 0.375, 0.2259], ["Sb", 0.8836, 0.125, 0.2259], ["Sb", 0.6164, 0.875, 0.2259], ["Sb", 0.8836, 0.625, 0.2259], ["Ga", 0.0, 0.25, 0.1807], ["In", 0.25, 0.0, 0.1807], ["Ga", 0.0, 0.75, 0.1807], ["In", 0.25, 0.5, 0.1807], ["Ga", 0.5, 0.25, 0.1807], ["In", 0.75, 0.0, 0.1807], ["Ga", 0.5, 0.75, 0.1807], ["In", 0.75, 0.5, 0.1807], ["Sb", 0.1164, 0.125, 0.1355], ["Sb", 0.3836, 0.375, 0.1355], ["Sb", 0.1164, 0.625, 0.1355], ["Sb", 0.3836, 0.875, 0.1355], ["Sb", 0.6164, 0.125, 0.1355], ["Sb", 0.8836, 0.375, 0.1355], ["Sb", 0.6164, 0.625, 0.1355], ["Sb", 0.8836, 0.875, 0.1355], ["Ga", 0.0016, 0.9999, 0.0899], ["In", 0.2524, 0.249, 0.0887], ["Ga", 0.9991, 0.5044, 0.09], ["In", 0.2484, 0.7502, 0.0874], ["Ga", 0.4931, 0.0045, 0.0922], ["In", 0.7566, 0.244, 0.0932], ["Ga", 0.4857, 0.5068, 0.09], ["In", 0.7514, 0.7524, 0.0898], ["Sb", 0.1278, 0.3968, 0.0414], ["Sb", 0.4115, 0.1471, 0.0466], ["Sb", 0.1088, 0.8769, 0.0414], ["Sb", 0.3762, 0.6232, 0.038], ["Sb", 0.6146, 0.3711, 0.0545], ["Sb", 0.8877, 0.1342, 0.0428], ["Sb", 0.6134, 0.8818, 0.0479], ["Sb", 0.8789, 0.6224, 0.0441], ["Ga", 0.9608, 0.3108, 0.0119], ["In", 0.2797, 0.0002, 0.0177], ["Ga", 0.0049, 0.7326, 0.998], ["In", 0.2144, 0.5445, 0.9854], ["Ga", 0.5797, 0.2789, 0.9904], ["In", 0.7324, 0.021, 0.004], ["Ga", 0.5151, 0.7478, 0.0014], ["In", 0.7221, 0.5003, 0.0046], ["Zr", 0.0931, 0.3565, 0.806], ["O", 0.2862, 0.3932, 0.6436], ["O", 0.0037, 0.6407, 0.5748], ["O", 0.4298, 0.0798, 0.5657], ["O", 0.6922, 0.2557, 0.7814], ["O", 0.5695, 0.6013, 0.7007], ["O", 0.9316, 0.7613, 0.9499], ["O", 0.0052, 0.6701, 0.5021], ["Zr", 0.7157, 0.2031, 0.834], ["Si", 0.344, 0.8826, 0.9562], ["Zr", 0.4921, 0.8228, 0.5099], ["O", 0.4901, 0.4116, 0.7066], ["O", 0.637, 0.4174, 0.6626], ["O", 0.8121, 0.395, 0.7403], ["O", 0.5485, 0.9431, 0.6328], ["O", 0.1487, 0.6395, 0.886], ["O", 0.937, 0.852, 0.8312], ["O", 0.4018, 0.4623, 0.86], ["O", 0.6215, 0.2575, 0.4869], ["O", 0.4689, 0.3357, 0.6186], ["O", 0.6522, 0.1487, 0.9715], ["O", 0.5841, 0.7223, 0.8796], ["Si", 0.9201, 0.3407, 0.7258], ["Si", 0.4818, 0.0443, 0.8249], ["O", 0.2, 0.6457, 0.6054], ["O", 0.5179, 0.7786, 0.7531], ["O", 0.325, 0.2061, 0.9076], ["O", 0.2019, 0.6203, 0.527], ["O", 0.7396, 0.7906, 0.9229], ["O", 0.4225, 0.3334, 0.4672], ["O", 0.8171, 0.384, 0.9073], ["Si", 0.4357, 0.2382, 0.9275], ["O", 0.3636, 0.9147, 0.5382], ["O", 0.209, 0.6221, 0.6816], ["O", 0.4814, 0.2999, 0.5397], ["Si", 0.3233, 0.7005, 0.8083], ["O", 0.2216, 0.3667, 0.853], ["O", 0.5576, 0.1652, 0.6408], ["O", 0.5927, 0.1083, 0.8202], ["Si", 0.2516, 0.5257, 0.7716], ["Zr", 0.319, 0.636, 0.5626], ["O", 0.1294, 0.7788, 0.7187], ["Zr", 0.295, 0.7314, 0.6524], ["O", 0.9158, 0.8455, 0.7575], ["O", 0.426, 0.6948, 0.5249], ["Si", 0.6284, 0.1152, 0.9267], ["O", 0.5454, 0.9989, 0.7127], ["Si", 0.3832, 0.0382, 0.5243], ["O", 0.8772, 0.3892, 0.9808], ["Zr", 0.4332, 0.9128, 0.598], ["Zr", 0.6601, 0.3753, 0.9024], ["Zr", 0.5741, 0.8661, 0.9033], ["Zr", 0.8784, 0.9932, 0.7442], ["O", 0.7516, 0.8305, 0.6153], ["O", 0.6624, 0.801, 0.5049], ["O", 0.37, 0.5269, 0.7528], ["O", 0.8619, 0.7821, 0.5427], ["Si", 0.9813, 0.908, 0.8693], ["Si", 0.7564, 0.1062, 0.5782], ["O", 0.3771, 0.7569, 0.6017], ["O", 0.2689, 0.9269, 0.7431], ["O", 0.8887, 0.9178, 0.9008], ["O", 0.4684, 0.0081, 0.7811], ["O", 0.0575, 0.4997, 0.6278], ["O", 0.2924, 0.7395, 0.7654], ["O", 0.676, 0.1996, 0.8965], ["Zr", 0.1142, 0.129, 0.5434], ["O", 0.2567, 0.588, 0.8133], ["Si", 0.8724, 0.4535, 0.9396], ["O", 0.4981, 0.1221, 0.924], ["O", 0.1086, 0.8313, 0.7882], ["O", 0.5003, 0.2277, 0.7315], ["O", 0.8405, 0.1983, 0.5684], ["O", 0.8342, 0.5155, 0.8107], ["Zr", 0.9476, 0.9463, 0.532], ["O", 0.3909, 0.8621, 0.998], ["O", 0.8444, 0.7455, 0.6766], ["O", 0.9729, 0.6712, 0.7969], ["O", 0.3567, 0.6484, 0.8857], ["O", 0.6004, 0.5273, 0.8995], ["O", 0.873, 0.5502, 0.6505], ["O", 0.5609, 0.8689, 0.5615], ["O", 0.3883, 0.8051, 0.6883], ["Si", 0.927, 0.6521, 0.6701], ["O", 0.4294, 0.9084, 0.9224], ["O", 0.8303, 0.9261, 0.9739], ["O", 0.9392, 0.8961, 0.6388], ["O", 0.0657, 0.8251, 0.888], ["O", 0.2127, 0.1062, 0.5851], ["Si", 0.2448, 0.0796, 0.6284], ["O", 0.1387, 0.0474, 0.6534], ["Si", 0.947, 0.4458, 0.6425], ["Si", 0.938, 0.2529, 0.5912], ["O", 0.6741, 0.1636, 0.7014], ["Zr", 0.3532, 0.0393, 0.8952], ["Zr", 0.5105, 0.2085, 0.5842], ["O", 0.6436, 0.1509, 0.5655], ["O", 0.295, 0.2914, 0.7103], ["O", 0.6916, 0.3596, 0.8436], ["Si", 0.3905, 0.4354, 0.6208], ["Zr", 0.0114, 0.6504, 0.9132], ["Zr", 0.6027, 0.1094, 0.7537], ["O", 0.9856, 0.5009, 0.9291], ["Zr", 0.6595, 0.6513, 0.933], ["O", 0.9554, 0.1799, 0.6284], ["O", 0.0757, 0.4803, 0.4923], ["O", 0.9218, 0.6281, 0.8677], ["O", 0.493, 0.3115, 0.8954], ["Si", 0.9824, 0.7981, 0.7928], ["O", 0.2306, 0.4011, 0.7764], ["O", 0.0573, 0.212, 0.8232], ["Zr", 0.2518, 0.5139, 0.8805], ["O", 0.9625, 0.0551, 0.7852], ["Zr", 0.4345, 0.8953, 0.732], ["O", 0.8614, 0.1567, 0.8388], ["O", 0.9969, 0.0112, 0.7035], ["O", 0.4787, 0.0206, 0.4932], ["Zr", 0.0194, 0.1608, 0.6771], ["O", 0.4079, 0.8471, 0.4598], ["Si", 0.9812, 0.7268, 0.5422], ["O", 0.0961, 0.6515, 0.9695], ["Si", 0.9769, 0.1126, 0.826], ["Si", 0.8233, 0.8554, 0.6527], ["Si", 0.2526, 0.288, 0.6671], ["O", 0.9194, 0.2132, 0.7179], ["O", 0.0098, 0.3599, 0.7585], ["O", 0.3296, 0.9871, 0.6297], ["O", 0.1541, 0.5803, 0.7504], ["O", 0.2851, 0.1129, 0.5085], ["O", 0.8654, 0.3792, 0.4735], ["O", 0.3612, 0.4963, 0.5818], ["O", 0.0232, 0.6994, 0.6434], ["O", 0.6196, 0.6248, 0.9873], ["O", 0.2907, 0.0009, 0.9564], ["O", 0.3012, 0.1844, 0.6459], ["O", 0.2423, 0.9506, 0.8809], ["O", 0.0185, 0.026, 0.8575], ["O", 0.9531, 0.3861, 0.6831], ["O", 0.0506, 0.8338, 0.5443], ["O", 0.163, 0.6411, 0.4544], ["O", 0.0383, 0.2552, 0.5622], ["Zr", 0.7265, 0.4227, 0.7874], ["Si", 0.9388, 0.5751, 0.8258], ["Si", 0.5452, 0.4966, 0.6768], ["O", 0.5483, 0.7705, 0.9498], ["Si", 0.0774, 0.6187, 0.6118], ["O", 0.0396, 0.0456, 0.4963], ["O", 0.7723, 0.937, 0.6836], ["Si", 0.8446, 0.8542, 0.9375], ["O", 0.6596, 0.9951, 0.9194], ["O", 0.2948, 0.7937, 0.8357], ["Zr", 0.5127, 0.6239, 0.7527], ["O", 0.4453, 0.6605, 0.8105], ["O", 0.4908, 0.9585, 0.8594], ["O", 0.7516, 0.068, 0.6215], ["O", 0.2686, 0.7906, 0.9412], ["O", 0.7371, 0.0347, 0.762], ["O", 0.9075, 0.3692, 0.6085], ["O", 0.1282, 0.2687, 0.6706], ["Zr", 0.2246, 0.7917, 0.8865], ["Zr", 0.4864, 0.5991, 0.8634], ["O", 0.9965, 0.6204, 0.7075], ["O", 0.7897, 0.5535, 0.9482], ["O", 0.4453, 0.2787, 0.97], ["O", 0.888, 0.911, 0.4759], ["O", 0.4197, 0.3042, 0.8009], ["O", 0.0134, 0.0405, 0.5686], ["O", 0.3911, 0.1221, 0.8436], ["Si", 0.1992, 0.8288, 0.7555], ["Si", 0.5262, 0.3343, 0.4986], ["Zr", 0.3945, 0.3462, 0.7468], ["Zr", 0.7171, 0.85, 0.5604], ["Zr", 0.368, 0.3023, 0.8522], ["Si", 0.1143, 0.6008, 0.4938], ["O", 0.191, 0.8379, 0.6444], ["O", 0.0337, 0.4866, 0.8284], ["O", 0.4519, 0.5267, 0.6462], ["O", 0.7872, 0.9951, 0.5527], ["O", 0.6482, 0.3754, 0.9596], ["Si", 0.1213, 0.6452, 0.7129], ["O", 0.2514, 0.4815, 0.9333], ["Zr", 0.0699, 0.902, 0.6678], ["O", 0.5534, 0.4595, 0.4912], ["Zr", 0.6447, 0.0319, 0.6628], ["Zr", 0.5775, 0.2746, 0.6811], ["O", 0.6077, 0.5245, 0.7802]]}, "definitions": "The barrier for holes is the channel's valence edge less the insulator's, and that for electrons is the insulator's conduction edge less the channel's. By our own rule, the glass's valence edge passes over one filled level for every 20 anions, which in oxides usually puts it 0.2 to 0.7 eV under the highest, and with nitrogen can put it further. Its conduction edge passes over up to as many empty levels that are spread over fewer than ten atoms.", "notes_on_the_results": {"caveats": ["The channel has next to no gap in this calculation, and any that the real one has would lower the barrier for electrons."]}, "run_times": ["r²SCAN and HSE06 on the channel's crystal in our DFT code (8 atoms): 296 s on 16 vCPUs (Intel Xeon).", "melt, quench and vibrations of the glass with PET-MAD, 6 runs (108 atoms): 3,154 to 3,234 s each on 4 vCPUs (AMD EPYC).", "r²SCAN relaxation of the glass in our DFT code, 6 runs (108 atoms): 109 to 678 s each on 16 vCPUs (AMD EPYC, Intel Xeon).", "levels of the glass in our DFT code, once with HSE06 and twice with dielectric-dependent PBE0, 6 runs (108 atoms): 219 to 726 s each on 16 vCPUs (AMD EPYC, Intel Xeon).", "melt and quench of the insulator on the channel with PET-MAD, 10 runs (274 atoms): 768 to 1,519 s each on 16 vCPUs (AMD EPYC, Intel Xeon).", "r²SCAN relaxation of the stack in our DFT code, 10 runs (274 atoms): 313 to 685 s each on 16 vCPUs (AMD EPYC, Intel Xeon)."]}